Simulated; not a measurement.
{"formula": "Rb3CuGe4", "space_group": "Pmmn", "property": "Bader charges", "method": {"name": "r²SCAN, with Bader's analysis of the density", "program": "our DFT code", "known_error": "In our tests on over 100 crystals, our DFT code's and VASP's mean charges of an element differed by 0.01 e in the median, and by about 0.3 e at most, in perchlorates, where our DFT code's match a calculation with all the electrons."}, "notes": ["A Bader charge is not an oxidation state: in a salt it's usually smaller, and in an alloy it also counts how the atoms share the space.", "Our own script averages the atoms' charges, and gives any maximum of the density on a bond between two like atoms of a non-metal or metalloid to those atoms.", "The remaining notes are on the crystal's structure and ground state.", "In an intermetallic compound, boride, carbide or silicide of a transition metal, the gap in r²SCAN can be too wide as well as too narrow."], "values": {"mean_charges_e": {"Rb": 0.76, "Cu": -0.17, "Ge": -0.53}, "mean_basin_volumes_Å3": {"Rb": 31.4, "Cu": 20.4, "Ge": 35.4}}, "structure": {"origin_choice": 2, "cell": {"a": 6.934, "b": 12.561, "c": 5.884}, "sites": [["Rb", "2a", 0.25, 0.25, 0.0596], ["Rb", "4e", 0.25, 0.0145, 0.6607], ["Cu", "2b", 0.25, 0.75, 0.8078], ["Ge", "4e", 0.25, 0.6441, 0.1608], ["Ge", "4f", 0.5589, 0.25, 0.547]], "relaxed_in": "r²SCAN", "starting_structure": "a calculated one from the Alexandria database"}, "ground_state": {"method": "r²SCAN", "program": "our DFT code", "energy_above_hull_meV_per_atom": 0, "magnetic_order": "none"}, "run_times": {"this_property": ["Our DFT code, r²SCAN single point with Bader charges (16 atoms, 80 k-points): 51 s on 4 vCPUs (Intel Xeon)."]}}